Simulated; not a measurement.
{"formula": "Fe6GaGe", "space_group": "P-6m2", "property": "Bader charges", "method": {"name": "r²SCAN, with Bader's analysis of the density", "program": "our DFT code", "known_error": "In our tests on over 100 crystals, our DFT code's and VASP's mean charges of an element differed by 0.01 e in the median, and by about 0.3 e at most, in perchlorates, where our DFT code's match a calculation with all the electrons."}, "notes": ["A Bader charge is not an oxidation state: in a salt it's usually smaller, and in an alloy it also counts how the atoms share the space.", "Our own script averages the atoms' charges, and gives any maximum of the density on a bond between two like atoms of a non-metal or metalloid to those atoms.", "Electrons between the atoms, as in an electride, count as an atom's unless the density has a maximum there.", "The remaining notes are on the crystal's structure and ground state.", "r²SCAN puts the magnetic metals Cr, Fe and Co too low in energy beside many of their compounds, so one that has been made can seem unstable, most of all where that element is among its competing phases.", "r²SCAN can give a metal moments that are too large, or that the real one lacks, and can choose the wrong order."], "values": {"mean_charges_e": {"Fe": 0.1, "Ga": -0.12, "Ge": -0.47}, "mean_basin_volumes_Å3": {"Fe": 11.5, "Ga": 13.4, "Ge": 15.2}}, "structure": {"cell": {"a": 5.164, "c": 4.22}, "sites": [["Fe", "3j", 0.5062, 0.4938, 0], ["Fe", "3k", 0.8269, 0.1731, 0.5], ["Ga", "1a", 0, 0, 0], ["Ge", "1d", "1/3", "2/3", 0.5]], "relaxed_in": "r²SCAN", "starting_structure": "a calculated one from the Alexandria database"}, "ground_state": {"method": "r²SCAN", "program": "our DFT code", "energy_above_hull_meV_per_atom": 37, "magnetic_order": "ferromagnetic"}, "notes_on_the_results": {"notes": ["The remaining notes are on the crystal's structure and ground state.", "The crystal lies 37 meV per atom above another structure of this formula, one built by analogy with a form of Ni₆AlGe, in space group P4/mmm."]}, "run_times": {"this_property": ["Our DFT code, r²SCAN single point with Bader charges (8 atoms, 1,200 k-points, spin-polarised): 96 s on 4 vCPUs (AMD EPYC)."]}}